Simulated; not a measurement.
{"formula": "ScZr", "space_group": "Pmmn", "property": "Bader charges", "method": {"name": "r²SCAN, with Bader's analysis of the density", "program": "our DFT code", "known_error": "In our tests on over 100 crystals, our DFT code's and VASP's mean charges of an element differed by 0.01 e in the median, and by about 0.3 e at most, in perchlorates, where our DFT code's match a calculation with all the electrons."}, "notes": ["A Bader charge is not an oxidation state: in a salt it's usually smaller, and in an alloy it also counts how the atoms share the space.", "Our own script averages the atoms' charges, and gives any maximum of the density on a bond between two like atoms of a non-metal or metalloid to those atoms.", "Electrons between the atoms, as in an electride, count as an atom's unless the density has a maximum there."], "caution": "The crystal's structure or ground state is in some doubt; see the notes after the results.", "values": {"mean_charges_e": {"Sc": 1.0, "Zr": -1.0}, "mean_basin_volumes_Å3": {"Sc": 15.8, "Zr": 32.2}}, "structure": {"origin_choice": 2, "cell": {"a": 3.257, "b": 5.085, "c": 5.789}, "sites": [["Sc", "2a", 0.25, 0.25, 0.0932], ["Zr", "2b", 0.25, 0.75, 0.4194]], "relaxed_in": "r²SCAN", "starting_structure": "a calculated one from the Open Quantum Materials Database"}, "ground_state": {"method": "r²SCAN", "program": "our DFT code", "energy_above_hull_meV_per_atom": 20, "magnetic_order": "none"}, "notes_on_the_results": {"notes": ["The remaining notes are on the crystal's structure and ground state.", "Another structure of this formula, one from OQMD in space group C2/m, lies 6 meV per atom below the crystal."]}, "run_times": {"this_property": ["Our DFT code, r²SCAN single point with Bader charges (4 atoms, 2,160 k-points): 33 s on 4 vCPUs (Intel Xeon)."]}}